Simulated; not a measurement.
{"formula": "HfAu", "space_group": "P4/nmm", "property": "optical response and colour of a metal", "method": {"name": "r²SCAN", "program": "dft", "known_error": "In our tests on 21 metals, its reflectance near 633 nm missed the measured one by 4 percentage points in the median, but by 19 to 28 in copper, TiN and AuAl₂, and in an earlier test by 38 in VN."}, "notes": ["The spectrum is that of independent particles, without local fields or spin–orbit coupling. The free electrons' damping isn't calculated, but taken as 0.1 eV. The transitions between bands are smeared by 0.1 eV, and their lifetimes, which would smooth peaks and dips, are left out.", "A reflectance is a flat surface's at normal incidence, and the colour is that of its mirror reflection in daylight. They and ε are means over polarisations. The film is free-standing and has that mean ε, and the sunlight is AM1.5G. The sphere is far smaller than the wavelength, and a value for a range is a mean over photon energy.", "r²SCAN puts the filled d bands of Au too high, so any transitions from them begin too low, in a true metal by some tenths of an eV.", "The lowest plasmon is taken as the first energy at which ε₁ rises through zero with an ε₂ under 2, or under 5 if that zero is sharp. The strongest peak of energy loss can lie far higher. Over 8 eV ε₁ often grazes zero, so the plasmon can be many eV wide, and another zero could have counted. Its energy hasn't been tested against measurement."], "values": {"unscreened_plasma_energy_of_free_electrons_eV": 4.49, "least_unscreened_plasma_energy_over_polarisations_eV": 3.72, "polarisation_of_plasmon_and_onset": "across c", "lowest_plasmon_eV": 13.25, "interband_onset_eV": null, "reflectance_percent": {"450 nm": 54, "550 nm": 48, "633 nm": 47, "650 nm": 48}, "permittivity_at_633_nm": {"ε1": 8.4, "ε2": 18}, "interband_ε2": {"0.5 eV": 6.0, "0.75 eV": 7.3, "1 eV": 19, "1.25 eV": 18, "1.5 eV": 19, "2 eV": 18, "3 eV": 22, "5 eV": 7.8}, "colour_CIELAB": {"L*": 75, "a*": 0, "b*": -5, "C*": 5}, "sunlight_absorbed_by_an_opaque_piece_percent": 49, "daylight_through_a_10_nm_film_percent": 22, "width_of_hyperbolic_range_eV": 0.0, "absorption_of_a_small_sphere_in_water_um2_per_um3": {"400 to 700 nm": 10, "700 to 1350 nm": 5.0}, "mean_interband_ε2_from_800_to_2500_nm": 14}, "structure": {"origin_choice": 2, "cell": {"a": 3.491, "c": 6.33}, "sites": [["Hf", "2c", 0.25, 0.25, 0.1485], ["Au", "2c", 0.25, 0.25, 0.6278]], "relaxed_in": "r²SCAN", "starting_structure": "a calculated one from the Materials Project"}, "ground_state": {"method": "r²SCAN", "program": "dft", "energy_above_hull_meV_per_atom": 0, "magnetic_order": "none"}, "notes_on_the_results": {"notes": ["The free electrons' plasma energy is 4.49 eV (4.8 across c and 3.7 along c). The plasmon is given for light polarised across c, where the crystal conducts best. That polarisation's ε₁ first rises through zero at 0.83 eV, but with an ε₂ of 16 that is too damped to count as a plasmon. The lowest zero that is sharp, or has little loss, is the plasmon at 13.25 eV.", "Up to 8 eV, the mean ε₂ of the transitions between bands has local peaks of 21 at 1.7 eV, 23 at 2.8 eV and 9.7 at 5.6 eV. For light polarised across c, the ε₂ of the transitions between bands is already over 1 at 0.3 eV, the lowest energy that is looked at, so no onset is given. A clear window, in which it stays under 1 just above the plasmon, is looked for only where the plasmon lies under 5 eV.", "At 633 nm, depending on the polarisation, it reflects 48% across c and 45% along c, a contrast of 3 points.", "Between 0.5 and 5 eV, a small sphere of it in water absorbs with its most prominent peak at 0.74 eV, where its cross-section for each volume is 5.4 μm² per μm³ and ε is 2.5 + 8.4i for the polarisation that absorbs most. By 5 eV that cross-section has risen further, to 52. The sphere's plasmon needs ε₁ near −3.5 and a small ε₂.", "From 4.05 eV to 4.91 eV, ε₁ is negative for one polarisation and positive for another, and that is the widest of several such stretches. But to count as hyperbolic it has to be larger in size than ε₂ in both, and no such range is 0.05 eV wide. Within that stretch it comes nearest at 4.44 eV, where ε is −2.8 + 8.7i across c and 2.5 + 8.1i along c."]}, "run_times": {"this_property": ["r²SCAN single point with independent-particle optics (4 atoms, 810 k-points, 33 empty bands): 4.8 min on 4 vCPUs (AMD EPYC)."]}}